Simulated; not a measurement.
{"formula": "Ba2CoTiO6", "space_group": "C2/m", "property": "electric field gradients and quadrupole couplings", "method": {"name": "r²SCAN+U (U = 2.3 eV on Co and 1.4 eV on Ti)", "program": "dft", "known_error": "In our tests on 74 crystals, none a known magnet or with a U, 83 quadrupole couplings lay typically 10% from the measured ones, but small ones can be far off, and in four salts with nearly degenerate d orbitals Fe's Mössbauer splittings were mostly 1.6 to 3 times too large."}, "notes": ["The gradients are for atoms at rest. Vzz is the tensor's principal value of largest size. A coupling is the size of eQVzz/h, for the isotope's tabulated quadrupole moment Q (Stone, IAEA, INDC(NDS)-0833, 2021). A site's number counts its element's sites in the structure's order.", "The remaining notes are on the crystal's structure and ground state.", "In our tests on oxides, the gap in r²SCAN with a U missed measured ones by 0.5 eV on average, and was about as often too wide as too narrow.", "r²SCAN+U can choose the wrong magnetic order, or give one to a crystal that really has none.", "With a U, an order of the d orbitals can distort a crystal far more than it really does."], "caution": "Some of these results are doubtful; see the notes after them.", "structure": {"cell": {"a": 9.868, "b": 5.779, "c": 9.997, "beta": 110.73}, "sites": [["Ba", "4i", 0.1274, 0, 0.388], ["Ba", "4i", 0.2883, 0, 0.8565], ["Co", "2a", 0, 0, 0], ["Co", "2d", 0, 0.5, 0.5], ["Ti", "4i", 0.4051, 0, 0.2187], ["O", "4i", 0.1973, 0, 0.1265], ["O", "4i", 0.3956, 0, 0.6243], ["O", "8j", 0.0517, 0.2566, 0.8782], ["O", "8j", 0.1168, 0.2795, 0.6207]], "relaxed_in": "r²SCAN+U (U = 2.3 eV on Co and 1.4 eV on Ti)", "starting_structure": "a calculated one from the Alexandria database"}, "values": {"sites": {"Ba1": {"Vzz_1e21_V_per_m2": 2.33, "asymmetry": 0.48, "isotope": "137Ba", "quadrupole_coupling_size_MHz": 13.3, "highest_NQR_line_MHz": 6.89}, "Ba2": {"Vzz_1e21_V_per_m2": 5.87, "asymmetry": 0.14, "isotope": "137Ba", "quadrupole_coupling_size_MHz": 33.5, "highest_NQR_line_MHz": 16.8}, "Co1": {"Vzz_1e21_V_per_m2": 12.4, "asymmetry": 0.01, "Vzz_axis": "towards a neighbouring O", "isotope": "59Co", "quadrupole_coupling_size_MHz": 126, "highest_NQR_line_MHz": 27.1}, "Co2": {"Vzz_1e21_V_per_m2": 14.3, "asymmetry": 0.86, "Vzz_axis": "at 34° to its shortest bond (to O)", "isotope": "59Co", "quadrupole_coupling_size_MHz": 145, "highest_NQR_line_MHz": 28.6}, "Ti": {"Vzz_1e21_V_per_m2": -1.27, "asymmetry": 0.86, "isotope": "49Ti", "quadrupole_coupling_size_MHz": 7.58, "highest_NQR_line_MHz": 1.5}, "O1": {"Vzz_1e21_V_per_m2": 3.72, "asymmetry": 0.02, "isotope": "17O", "quadrupole_coupling_size_MHz": 2.3, "highest_NQR_line_MHz": 0.691}, "O2": {"Vzz_1e21_V_per_m2": 10.5, "asymmetry": 0.19, "isotope": "17O", "quadrupole_coupling_size_MHz": 6.51, "highest_NQR_line_MHz": 1.94}, "O3": {"Vzz_1e21_V_per_m2": 2.64, "asymmetry": 0.4, "isotope": "17O", "quadrupole_coupling_size_MHz": 1.63, "highest_NQR_line_MHz": 0.475}, "O4": {"Vzz_1e21_V_per_m2": 10.8, "asymmetry": 0.18, "isotope": "17O", "quadrupole_coupling_size_MHz": 6.65, "highest_NQR_line_MHz": 1.98}}}, "ground_state": {"method": "r²SCAN+U", "program": "dft", "energy_above_hull_meV_per_atom": 38, "magnetic_order": "antiferromagnetic", "kind_of_order_is_decided_in_this_method": false}, "notes_on_the_results": {"notes": ["By Löwdin's projections, Co1's d orbitals hold 6.85 electrons, and dxy + dx²−y² − (dxz + dyz)/2 − dz² is +0.66, with z along the axis of Vzz; Co2's d orbitals hold 6.98 electrons, and dxy + dx²−y² − (dxz + dyz)/2 − dz² is +0.45, with z along the axis of Vzz. These counts move charge from anions to cations, so they compare only between sites with like neighbours, and to about 0.03 electron. A positive imbalance makes Vzz more positive, but uneven p orbitals, which aren't counted, often outweigh it.", "The gradients are those of the magnetic state, whose order, uneven filling of the orbitals or slight distortion can give a site a gradient or an asymmetry that the structure's symmetry forbids. Where it makes a site's atoms differ, the largest is given. Vzz runs from +10.0 to +10.8 at O4. An NQR line leaves out the hyperfine field of that order, which would split it.", "Where the asymmetry is near 1, Vzz's sign and axis say little.", "The remaining notes are on the crystal's structure and ground state.", "The crystal's relaxation began in space group R-3m with 20 atoms in the primitive cell, and didn't keep that symmetry.", "The electrons with a U may settle in several states, and this is the lowest that a search found in this cell."]}, "run_times": {"this_property": ["r²SCAN+U single point with electric field gradients (40 atoms, 80 k-points, spin-polarised): 3.1 min on 16 vCPUs (AMD EPYC).", "r²SCAN+U single point (40 atoms, 80 k-points, spin-polarised): 3.7 min on 16 vCPUs (AMD EPYC).", "Together these used 1.8 vCPU-hours."]}}